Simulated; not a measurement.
{"formula": "Ba4Bi2O", "space_group": "I4mm", "property": "Bader charges", "method": {"name": "r²SCAN+rVV10, with Bader's analysis of the density", "program": "our DFT code", "known_error": "In our tests on over 100 crystals, our DFT code's and VASP's mean charges of an element differed by 0.01 e in the median, and by about 0.3 e at most, in perchlorates, where our DFT code's match a calculation with all the electrons."}, "notes": ["Sites are numbered by element in the order of the structure's list, and are given only where an element's atoms differ by 0.05 e or more.", "A Bader charge is not an oxidation state: in a salt it's usually smaller, and in an alloy it also counts how the atoms share the space.", "Our own script averages the atoms' charges, and gives any maximum of the density on a bond between two like atoms of a non-metal or metalloid to those atoms.", "The values leave out spin–orbit coupling.", "The remaining notes are on the crystal's structure and ground state.", "The ground state's two gaps alone don't show whether spin–orbit coupling has inverted the bands.", "Without spin–orbit coupling, the gap in r²SCAN+rVV10 of a compound of Pb, Bi or Po can be far wider than the real one, as it is in PbTe and Bi₂Te₃.", "With spin–orbit coupling a gap in r²SCAN+rVV10 is usually too narrow, unless the bands are inverted, so it needn't be nearer the real one than the gap without."], "structure": {"cell": {"a": 5.26, "c": 18.766}, "sites": [["Ba", "2a", 0, 0, 0], ["Ba", "2a", 0, 0, 0.3436], ["Ba", "4b", 0, 0.5, 0.1632], ["Bi", "2a", 0, 0, 0.5276], ["Bi", "2a", 0, 0, 0.8024], ["O", "2a", 0, 0, 0.144]], "relaxed_in": "r²SCAN+rVV10", "starting_structure": "a calculated one from the Materials Project"}, "values": {"mean_charges_e": {"Ba": 1.3, "Bi": -1.86, "O": -1.48}, "charges_of_unlike_sites_e": {"Ba1": 1.34, "Ba2": 1.29, "Ba3": 1.29}, "mean_basin_volumes_Å3": {"Ba": 30.0, "Bi": 61.0, "O": 17.5}}, "ground_state": {"method": "r²SCAN+rVV10", "program": "our DFT code", "energy_above_hull_meV_per_atom": 0, "magnetic_order": "none"}, "run_times": {"this_property": ["Our DFT code, r²SCAN+rVV10 single point with Bader charges (7 atoms, 147 k-points): 34 s on 4 vCPUs (Intel Xeon)."]}}